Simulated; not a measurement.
{"formula": "RhInSn", "space_group": "F-43m", "property": "relaxed structure and formation energy", "method": {"name": "r²SCAN", "program": "dft", "known_error": "On alloys and other crystals with few anions or none in our tests, it missed measured formation enthalpies by 0.05 eV per atom and volumes by 1.5% on average. Its competing phases and elements may have used any of our builds. Put on one zero, their energies agreed within 0.13 meV per atom in nine of ten, but about one magnetic run in fifty ended in another state."}, "notes": ["A learned potential took the relaxation's first steps, and DFT finished it. No distortion of lower symmetry was looked for, except any that an order of spins or orbitals brings, so the crystal may be unstable against one.", "The values with spin–orbit coupling rest on a further run, with no atom moved. All the others leave it out.", "The hull is built from a list of measured and predicted phases of these elements, in the same method. Most of those were relaxed by a learned potential and then loosely by DFT, which in a few left the potential's cell as it was.", "In our tests the cohesive energies of 22 transition metals missed by 0.4 eV per atom on average, and a compound carries its elements' errors in proportion.", "The states at the Fermi level are averaged over about 0.1 eV.", "The formation energy is relative to fcc Rh, tetragonal In and grey Sn.", "Our list of phases has no other structure of this formula, so none was compared.", "r²SCAN puts grey tin, the reference for Sn, about 0.1 eV per atom too far below white tin, the metal (against the real difference in Mehl et al., arXiv:2010.07168). So a metal's formation energy can be about 0.1 eV too high for each Sn atom, as our fit to measured intermetallics also finds, with a wide scatter. That changes its energy above the hull only where elemental Sn is a competing phase."], "values": {"formation_energy_eV_per_atom": -0.414, "energy_above_hull_meV_per_atom": 50, "cohesive_energy_eV_per_atom": 4.11, "band_gap_eV": 0.0, "states_at_fermi_level_per_eV_per_atom": 0.47, "unenhanced_sommerfeld_coefficient_mJ_per_K2_per_mol_of_atoms": 1.12, "density_g_per_cm3": 8.87, "volume_Å3_per_atom": 21.01, "magnetic_order": "none", "formation_energy_with_spin_orbit_eV_per_atom": -0.412, "band_gap_with_spin_orbit_eV": 0.0, "states_at_fermi_level_with_spin_orbit_per_eV_per_atom": 0.48, "dimensions_of_bonding": 3, "is_polar": false, "nearest_neighbours_Å": {"Rh–In": 2.74, "Rh–Sn": 2.74}, "neighbours": {"Rh": "4 In at 2.74 Å and 4 Sn at 2.74 Å", "In": "4 Rh at 2.74 Å and 6 Sn at 3.16 Å", "Sn": "4 Rh at 2.74 Å and 6 In at 3.16 Å"}, "lowest_mixture_of_other_formulas": [{"formula": "Rh3In3Sn4", "space_group": "Im-3m", "share_of_atoms": 0.794, "formation_energy_eV_per_atom": -0.452, "structure_is_from": "our own calculations"}, {"formula": "Rh5In6", "space_group": "P-3m1", "share_of_atoms": 0.175, "formation_energy_eV_per_atom": -0.512, "structure_is_from": "our own calculations"}, {"formula": "RhSn", "space_group": "Pnma", "share_of_atoms": 0.032, "formation_energy_eV_per_atom": -0.488, "structure_is_by_analogy": true}], "energy_above_that_mixture_meV_per_atom": 50}, "structure": {"cell": {"a": 6.317}, "sites": [["Rh", "4a", 0, 0, 0], ["In", "4c", 0.25, 0.25, 0.25], ["Sn", "4d", 0.75, 0.75, 0.75]], "relaxed_in": "r²SCAN", "before_relaxation": {"source": "a calculated one from the Open Quantum Materials Database", "space_group": "F-43m", "cell": {"a": 6.382}, "sites": [["Rh", "4a", 0, 0, 0], ["In", "4c", 0.25, 0.25, 0.25], ["Sn", "4d", 0.75, 0.75, 0.75]]}}, "notes_on_the_results": {"notes": ["The RhSn in the mixture lies 27 meV per atom below a measured form, which is in space group P2_13 (COD 1538742).", "The relaxed crystal is itself among the listed phases, one from OQMD.", "No lower state came from starting with parallel or opposed spins."]}, "run_times": {"relaxation_and_ground_state": ["The learned potential PET-MAD, first guess at the structure, which DFT may not use (3 atoms): 11 s on 4 vCPUs (AMD EPYC).", "r²SCAN single point, 7 runs: from 4 s (3 atoms, 5×5×5 k-mesh, spin-polarised) to 12 s (6 atoms, 256 k-points, spin-polarised, light settings) on 4 vCPUs (AMD EPYC), summing to 46 s.", "r²SCAN relaxation, 2 runs (3 atoms): 8 s (9×9×9 k-mesh, 4 steps) and 13 s (15×15×15 k-mesh, 3 steps) on 4 vCPUs (AMD EPYC).", "r²SCAN single point with band energies (3 atoms, 9×9×9 k-mesh, bands at 132 k-points): 9 s on 4 vCPUs (AMD EPYC).", "r²SCAN single point with density of states (3 atoms, 13×13×13 k-mesh): 10 s on 4 vCPUs (AMD EPYC).", "r²SCAN+SOC single point with density of states (3 atoms, 13×13×13 k-mesh): 9 s on 16 vCPUs (AMD EPYC).", "Together these used 8.9 vCPU-minutes."]}}